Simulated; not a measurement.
{"formula": "Pd7BiSb2", "space_group": "I4/mmm", "property": "Bader charges", "method": {"name": "r²SCAN, with Bader's analysis of the density", "program": "our DFT code", "known_error": "In our tests on over 100 crystals, our DFT code's and VASP's mean charges of an element differed by 0.01 e in the median, and by about 0.3 e at most, in perchlorates, where our DFT code's match a calculation with all the electrons."}, "notes": ["A Bader charge is not an oxidation state: in a salt it's usually smaller, and in an alloy it also counts how the atoms share the space.", "Our own script averages the atoms' charges, and gives any maximum of the density on a bond between two like atoms of a non-metal or metalloid to those atoms.", "Electrons between the atoms, as in an electride, count as an atom's unless the density has a maximum there.", "The values leave out spin–orbit coupling."], "structure": {"cell": {"a": 4.11, "c": 21.896}, "sites": [["Pd", "2a", 0, 0, 0], ["Pd", "4d", 0, 0.5, 0.25], ["Pd", "8g", 0, 0.5, 0.0946], ["Bi", "2b", 0, 0, 0.5], ["Sb", "4e", 0, 0, 0.1704]], "relaxed_in": "r²SCAN", "starting_structure": "a calculated one from the Alexandria database"}, "values": {"mean_charges_e": {"Pd": -0.25, "Bi": 0.59, "Sb": 0.58}, "mean_basin_volumes_Å3": {"Pd": 18.3, "Bi": 19.4, "Sb": 18.9}}, "ground_state": {"method": "r²SCAN", "program": "our DFT code", "energy_above_hull_meV_per_atom": 71, "magnetic_order": "none"}, "run_times": {"this_property": ["Our DFT code, r²SCAN single point with Bader charges (10 atoms, 576 k-points): 25 s on 4 vCPUs (AMD EPYC)."]}}